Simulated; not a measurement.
{"formula": "Ni3(AsO4)2", "space_group": "P-1", "property": "effective masses", "method": {"name": "r²SCAN+U without spin–orbit coupling or phonons, as the bare bands' conductivity masses, averaged over each edge's carriers at 300 K", "program": "The DFT code and BoltzTraP2 26.3.1"}, "notes": ["A carrier's mass is the harmonic mean over directions.", "The distance to the next band is the least at one k-point, among the states within 0.1 eV of the edge.", "The moments are held in their order, which a real crystal may have lost at 300 K. Another order, even of nearly the same energy, can halve or double a heavy mass.", "These masses can depend strongly on the U, and with the same U two codes differed by a quarter in one of our tests. Real carriers in such a crystal may hop as small polarons, which are left out.", "The remaining notes are on the crystal's structure and ground state.", "In our tests on oxides of divalent Mn or Ni, the gap in r²SCAN with a U was mostly too narrow, by up to 1.8 eV.", "r²SCAN+U can choose the wrong magnetic order, or give one to a crystal that really has none."], "caution": "Some of these results are doubtful; see the notes after them.", "values": {"electron_mass_mₑ": 0.42, "electron_masses_by_direction_mₑ": {"at 19° from [1−1−1]": 0.41, "at 22° from [11−1]": 0.42, "at 16° from [1−11]": 0.43}, "electron_density_of_states_mass_mₑ": 0.41, "effective_density_of_conduction_states_at_300_K_per_cm3": 6.5e+18, "distance_to_the_next_conduction_band_of_its_spin_eV": 0.55, "hole_mass_mₑ": 8.3, "hole_masses_by_direction_mₑ": {"along [110]": 4.1, "at 3° from [1−10]": 10, "at 2° from the normal to the ab plane": 44}, "hole_density_of_states_mass_mₑ": 9.9, "effective_density_of_valence_states_at_300_K_per_cm3": 7.8e+20, "distance_to_the_next_valence_band_of_its_spin_eV": 0.17}, "structure": {"cell": {"a": 5.037, "b": 5.186, "c": 6.509, "alpha": 60.9, "beta": 78.53, "gamma": 70.4}, "sites": [["Ni", "1a", 0, 0, 0], ["Ni", "2i", 0.2532, 0.1656, 0.3653], ["As", "2i", 0.3664, 0.375, 0.7745], ["O", "2i", 0.1731, 0.7247, 0.5902], ["O", "2i", 0.2011, 0.2281, 0.0426], ["O", "2i", 0.3185, 0.5993, 0.196], ["O", "2i", 0.3403, 0.1168, 0.6861]], "relaxed_in": "r²SCAN+U (U = 2.4 eV on Ni)", "starting_structure": "a calculated one from the Open Quantum Materials Database"}, "ground_state": {"method": "r²SCAN+U", "program": "dft", "energy_above_hull_meV_per_atom": 59, "magnetic_order": "antiferromagnetic"}, "notes_on_the_results": {"notes": ["The magnetic cell is twice as large as the crystal's primitive cell. That folds the bands, so the next band can be the same one, brought from another wavevector.", "The remaining notes are on the crystal's structure and ground state.", "The crystal lies 59 meV per atom above another structure of this formula, a measured one (COD 9007685) in space group Cmce."], "on_the_method": {"known_error": "We have no test on magnets or on bands as narrow as its holes', whose masses depend strongly on the functional and the U, and whose real carriers often hop as small polarons."}}, "run_times": {"this_property": ["r²SCAN+U single point with band energies, 6 runs (26 atoms, 168 k-points, spin-polarised): from 40 s (bands at 1 k-point) to 2.0 min (bands at 231 k-points) on 16 vCPUs (AMD EPYC), summing to 8.9 min.", "BoltzTraP2, band interpolation and Boltzmann transport (26 atoms, 12 bands, 580 irreducible k-points): 9 s on 4 vCPUs (AMD EPYC).", "Together these used 2.4 vCPU-hours."]}}